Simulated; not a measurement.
{"formula": "AgCo2GaF8", "space_group": "C2/m", "property": "band gap", "method": {"name": "HSE06, without phonons or spin–orbit coupling", "program": "dft", "known_error": "In our tests on 44 magnetic insulators of 3d metals, HSE06 missed the measured gap, mostly an edge of absorption, by 0.7 eV on average, and was usually too wide."}, "notes": ["Excitations within a partly filled d shell can absorb light far below this gap.", "Coordinates of k are in the reciprocal axes of the conventional cell.", "The remaining notes are on the crystal's structure and ground state.", "r²SCAN+U can choose the wrong magnetic order, or give one to a crystal that really has none.", "With a U, an order of the d orbitals can distort a crystal far more than it really does."], "structure": {"cell": {"a": 6.673, "b": 6.845, "c": 6.606, "beta": 90.35}, "sites": [["Ag", "2a", 0, 0, 0], ["Co", "4i", 0.4992, 0, 0.2511], ["Ga", "2c", 0, 0, 0.5], ["F", "4g", 0, 0.3266, 0], ["F", "4h", 0, 0.2864, 0.5], ["F", "4i", 0.2021, 0, 0.6989], ["F", "4i", 0.2027, 0, 0.3039]], "relaxed_in": "r²SCAN+U (U = 2.3 eV on Co)", "starting_structure": "a calculated one from the Alexandria database"}, "values": {"band_gap_eV": 3.52, "gap_type": "indirect", "valence_top_at": "zone-boundary point k = (0.5, 0.5, −0.5)", "conduction_bottom_at": "Γ", "least_direct_gap_eV": 3.77, "least_direct_gap_at": "Γ", "sizes_of_the_largest_moments_within_atomic_spheres_μB": {"Co": 2.65}}, "ground_state": {"method": "r²SCAN+U", "program": "dft", "energy_above_hull_meV_per_atom": 75, "band_gap_eV": 2.02, "magnetic_order": "antiferromagnetic"}, "notes_on_the_results": {"notes": ["The remaining notes are on the crystal's structure and ground state.", "The crystal's structure is within 0.1 Å of space group Cmmm.", "The crystal's relaxation began in space group Cmmm with 12 atoms in the primitive cell, and didn't keep that symmetry."]}, "run_times": {"this_property": ["HSE06 single point with band energies (12 atoms, 48 k-points, bands at 6 k-points, spin-polarised): 90 s on 16 vCPUs (AMD EPYC)."]}}